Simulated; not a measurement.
{"formula": "Cs2Sb", "space_group": "Pnma", "property": "the band gap in LAK, TASK, mTASK or HLE17, semilocal stand-ins for a hybrid", "method": {"name": "a meta-GGA made for gaps, starting from the crystal as relaxed in r²SCAN+rVV10", "program": "VASP 6.6.1", "settings": {"functional": "TASK"}, "run_in": "TASK", "in_general": "Each meta-GGA is self-consistent on the ground state's structure and magnetic order, without spin–orbit coupling. Against measured gaps, our mean signed errors for s–p semiconductors and for insulators over 4.5 eV were: TASK +0.1 and −0.5 eV, mTASK +0.4 and +0.5, LAK −0.2 and −2.4, HLE17 −0.3 and −1.7, and r²SCAN −0.6 and −2.5. All were low for oxides with empty d shells, and TASK averaged −0.7 in oxides and fluorides. VASP gives the levels, and our own scripts find the band edges. Any check in GPAW calls Libxc through a wrapper of our own for LAK and HLE17, and makes some of its PAW files afresh.", "caveats": ["Where Na or a heavier alkali is a main cation, and any other metal is Bi or of groups 1 and 2, TASK can make a gap far too wide."]}, "notes": ["Where Na or a heavier alkali is a main cation, and any other metal is Bi or of groups 1 and 2, TASK can make a gap far too wide. TASK gives CsK₂Sb 2.9 eV, for a measured 1.2 (as quoted by Aryal et al., 2025). In our 19 such crystals to which r²SCAN gives under 3.5 eV, TASK lay 1.1 eV over HSE06 on average, though HSE06 may itself be too low."], "structure": {"cell": {"a": 16.051, "b": 6.346, "c": 11.129}, "sites": [["Cs", "4c", 0.0048, 0.25, 0.1727], ["Cs", "4c", 0.207, 0.25, 0.9123], ["Cs", "4c", 0.255, 0.25, 0.245], ["Cs", "4c", 0.4416, 0.25, 0.918], ["Sb", "4c", 0.1665, 0.25, 0.569], ["Sb", "4c", 0.347, 0.25, 0.5959]], "relaxed_in": "r²SCAN+rVV10", "starting_structure": "a measured one from the Crystallography Open Database"}, "values": {"band_gap_in_TASK_in_eV": 1.6, "excess_of_the_least_direct_gap_over_the_band_gap_in_TASK_in_eV": 0.05}, "notes_on_the_results": {"notes": ["Band gap in TASK, by VASP, on the structure that r²SCAN+rVV10 gave: 1.60 eV, indirect, from a point near k = (0.42, 0.29, 0.06) to Γ. The least direct gap is 1.65 eV, at Γ. Here k is in the reciprocal axes of the conventional cell.", "Band gap in r²SCAN+rVV10 itself, by our DFT code in the ground state: 0.59 eV, indirect, from a point near k = (0.37, 0.26, 0) to Γ."]}, "run_times": {"this_calculation": ["VASP, TASK ground state and band-edge search (24 atoms, 24 k-points): 20 min on 16 vCPUs (AMD EPYC)."]}}